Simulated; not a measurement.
{"formula": "Ca2MgFe(CO3)4", "space_group": "P-1", "property": "effective masses", "method": {"name": "r²SCAN+U without spin–orbit coupling or phonons, as the bare bands' conductivity masses, averaged over each edge's carriers at 300 K", "program": "The DFT code and BoltzTraP2 26.3.1"}, "notes": ["A carrier's mass is the harmonic mean over directions.", "The distance to the next band is the least at one k-point, among the states within 0.1 eV of the edge.", "A density-of-states mass is that of one band with both spins which would hold as many carriers.", "The moments are held in their order, which a real crystal may have lost at 300 K. Another order, even of nearly the same energy, can halve or double a heavy mass.", "Values are capped at 50 mₑ. A heavier mass is only rough, and the interpolation's noise can make it far too light.", "The calculated cell is nearly 2 copies of a smaller one. That folds the bands, so the next band can be the same one, brought from another wavevector.", "These masses can depend strongly on the U, and with the same U two codes differed by a quarter in one of our tests. Real carriers in such a crystal may hop as small polarons, which are left out.", "The remaining notes are on the crystal's structure and ground state.", "In our tests on oxides, the gap in r²SCAN with a U missed measured ones by 0.5 eV on average, and was about as often too wide as too narrow.", "r²SCAN+U can choose the wrong magnetic order, or give one to a crystal that really has none."], "caution": "Some of these results are doubtful; see the notes after them.", "values": {"electron_mass_mₑ": 5.2, "electron_masses_by_direction_mₑ": {"at 16° from the normal to the bc plane": 3.3, "at 9° from [1−11]": 6.8, "at 17° from [011]": 7.9}, "electron_density_of_states_mass_mₑ": 2.6, "effective_density_of_conduction_states_at_300_K_per_cm3": 1e+20, "distance_to_the_next_conduction_band_of_its_spin_eV": 0.14, "distance_to_the_conduction_bottom_of_the_other_spin_eV": 0.73, "hole_mass_mₑ": "over 50", "hole_masses_by_direction_mₑ": {"along a": 28, "at 2° from c": "over 50", "at 2° from the normal to the ac plane": "over 50"}, "hole_density_of_states_mass_mₑ": 18, "effective_density_of_valence_states_at_300_K_per_cm3": 2e+21, "distance_to_the_next_valence_band_of_its_spin_eV": 1.71, "distance_to_the_valence_top_of_the_other_spin_eV": 1.03}, "structure": {"cell": {"a": 4.834, "b": 6.027, "c": 7.738, "alpha": 106.51, "beta": 90.07, "gamma": 90.61}, "sites": [["Ca", "1a", 0, 0, 0], ["Ca", "1h", 0.5, 0.5, 0.5], ["Mg", "1b", 0, 0, 0.5], ["Fe", "1e", 0.5, 0.5, 0], ["C", "2i", 0.0019, 0.4863, 0.755], ["C", "2i", 0.5004, 0.0125, 0.7413], ["O", "2i", 0.1137, 0.3449, 0.6172], ["O", "2i", 0.1543, 0.6169, 0.8805], ["O", "2i", 0.2355, 0.0032, 0.2737], ["O", "2i", 0.2624, 0.4963, 0.2351], ["O", "2i", 0.342, 0.8876, 0.6172], ["O", "2i", 0.3928, 0.1472, 0.8848]], "relaxed_in": "r²SCAN+U (U = 2.5 eV on Fe)", "starting_structure": "a calculated one from the Materials Project"}, "ground_state": {"method": "r²SCAN+U", "program": "dft", "energy_above_hull_meV_per_atom": 1, "magnetic_order": "ferromagnetic", "kind_of_order_is_decided_in_this_method": false}, "notes_on_the_results": {"notes": ["Holes: 28.1 mₑ along a, 130 at 2° from c and 400 at 2° from the normal to the ac plane, with a harmonic mean of 66. Their density-of-states mass, that of one band with both spins which would hold as many carriers as all their valleys do, is 18.4 mₑ. At the edge's own wavevector, the next band of its spin lies 1.90 eV lower. Among the states within 0.1 eV of the edge, that vertical distance falls to about 1.71 eV. The other spin's edge lies about 1.03 eV lower.", "The remaining notes are on the crystal's structure and ground state.", "The magnetic order is undecided, since the lowest states are too close to rank with confidence.", "The gap depends on the order: in r²SCAN+U and on the same k-points, another state, with opposed spins and no net moment, has a gap that is 0.09 eV wider."], "on_the_method": {"known_error": "We have no test on magnets or on bands as narrow as its electrons' and holes', whose masses depend strongly on the functional and the U, and whose real carriers often hop as small polarons."}}, "run_times": {"this_property": ["r²SCAN+U single point with band energies, 5 runs (20 atoms, 192 k-points, spin-polarised): from 20 s (bands at 1 k-point) to 48 s (bands at 320 k-points) on 16 vCPUs (AMD EPYC), summing to 3.1 min.", "BoltzTraP2, band interpolation and Boltzmann transport (20 atoms, 3 bands, 300 irreducible k-points): 3 s on 4 vCPUs (AMD EPYC).", "Together these used 51 vCPU-minutes."]}}